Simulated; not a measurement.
{"formula": "TiVO4", "space_group": "Pm", "property": "orbital make-up of the electronic states", "method": {"name": "r²SCAN+U (U = 1.4 eV on Ti and 1 eV on V), with Löwdin's projections of the states", "program": "our DFT code", "known_error": "In our tests on eleven compounds of Cr to Ni, VASP's U, which acts on other orbitals than our DFT code's, gave the d states 1 to 9 points more of the valence edge, in one made the lowest empty state another band's, and moved the d states' centre up by up to 0.4 eV and the anion's p down by up to 0.6 in the five where those were compared, while another choice of orbitals often changes a share by 10 to 60% of itself."}, "notes": ["Our DFT code projects the states on free atoms' orbitals, made orthogonal by Löwdin's method, and our own script averages over energy, so counts and shares are approximate.", "A shell's centre is the mean energy of the middle 80% of its filled states, over all its element's atoms, and its marks are the means around their 10% and 90% points. Its count includes its share of the bonds, so a formally empty shell has one too.", "What a shell has below the lowest energy that is counted, as in the 2s bands of N, O and F, is left out, so its count can be short.", "Energies are from the valence-band top, and states are counted down to −12 eV. A shell may have gaps between its marks, so its centre is a mean and needn't be a level. Weight in a distant band can pull a mark far out, and the centre too.", "The U lowers the filled states of the shell that it acts on and raises the empty ones, so these figures depend on its size.", "The shares of the highest filled and the lowest empty state are means over any states that are degenerate with them. Those within 0.3 eV can differ, since a flatter band nearby can outweigh that state.", "The rest of the states lies in shells that aren't named, such as most elements' outer s, or in no orbital, as between the atoms. Most metals' empty p shells aren't projected on, so their neighbours' counts and shares take in part of that weight.", "The remaining notes are on the crystal's structure and ground state.", "r²SCAN+U can choose the wrong magnetic order, or give one to a crystal that really has none.", "A U can give moments to a compound with one d electron that really has none, as it does the metal SrVO₃, and VO₂, whose ions really pair."], "caution": "The crystal's structure or ground state is in some doubt; see the notes after the results.", "values": {"filled_shells": {"Ti 3d": {"electrons_per_atom": 1.9, "centre_eV": -4.71, "lower_mark_eV": -6.1, "upper_mark_eV": -2.7}, "V 3d": {"electrons_per_atom": 2.9, "centre_eV": -3.81, "lower_mark_eV": -6.2, "upper_mark_eV": -0.3}, "O 2p": {"electrons_per_atom": 4.9, "centre_eV": -3.99, "lower_mark_eV": -6.0, "upper_mark_eV": -2.1}}, "shares_within_0.3_eV_of_the_valence_band_top_percent": {"V 3d": 68, "O 2p": 26, "Ti 3d": 4, "the rest": 2}, "shares_within_0.3_eV_of_the_conduction_band_bottom_percent": {"V 3d": 76, "O 2p": 14, "Ti 3d": 8, "the rest": 3}, "shares_of_the_highest_filled_state_percent": {"V 3d": 64, "O 2p": 31, "Ti 3d": 3, "the rest": 2}, "shares_of_the_lowest_empty_state_percent": {"V 3d": 81, "O 2p": 12, "Ti 3d": 5, "the rest": 2}, "other_spins_edge_below_the_valence_band_top_eV": 1.54, "other_spins_edge_above_the_conduction_band_bottom_eV": 0.41, "top_and_bottom_have_opposite_spins": false}, "structure": {"cell": {"a": 3.694, "b": 3.829, "c": 19.156, "beta": 90.35}, "sites": [["Ti", "1a", 0, 0, 0], ["Ti", "1a", 0.0137, 0, 0.5], ["Ti", "1b", 0.484, 0.5, 0.25], ["Ti", "1b", 0.5078, 0.5, 0.75], ["V", "1a", 0.4507, 0, 0.8685], ["V", "1a", 0.5468, 0, 0.3685], ["V", "1b", 0.9428, 0.5, 0.1185], ["V", "1b", 0.9585, 0.5, 0.6185], ["O", "1a", 0.0041, 0, 0.3884], ["O", "1a", 0.0071, 0, 0.5994], ["O", "1a", 0.4975, 0, 0.7694], ["O", "1a", 0.4945, 0, 0.9737], ["O", "1a", 0.4953, 0, 0.2694], ["O", "1a", 0.5085, 0, 0.4737], ["O", "1a", 0.9944, 0, 0.8885], ["O", "1a", 0.9909, 0, 0.0994], ["O", "1b", 0.4866, 0.5, 0.1385], ["O", "1b", 0.4968, 0.5, 0.3494], ["O", "1b", 0.5022, 0.5, 0.6385], ["O", "1b", 0.4987, 0.5, 0.8494], ["O", "1b", 0.9896, 0.5, 0.0194], ["O", "1b", 0.9876, 0.5, 0.2237], ["O", "1b", 1.0034, 0.5, 0.5194], ["O", "1b", 1.0023, 0.5, 0.7237]], "relaxed_in": "r²SCAN+U (U = 1.4 eV on Ti and 1 eV on V)", "starting_structure": "a calculated one from the Alexandria database"}, "ground_state": {"method": "r²SCAN+U", "program": "our DFT code", "energy_above_hull_meV_per_atom": 28, "magnetic_order": "ferromagnetic", "kind_of_order_is_decided_in_this_method": false}, "notes_on_the_results": {"notes": ["The remaining notes are on the crystal's structure and ground state.", "Another structure of this formula, one from Alexandria in space group C2/m, lies 23 meV per atom below the crystal.", "The magnetic order is undecided, since the lowest states are too close to rank with confidence.", "The electrons with a U may settle in several states, and this is the lowest that a search found in this cell."]}, "run_times": {"this_property": ["Our DFT code, r²SCAN+U single point with density of states (24 atoms, 192 k-points, 675-point k-mesh for the density of states, spin-polarised): 3.2 min on 16 vCPUs (AMD EPYC)."]}}